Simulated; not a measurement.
{"material": "amorphous Sc₀.₈Si₀.₂O₁.₆ on Si", "family": "amorphous insulators on silicon, germanium and other cubic channels", "design": {"channel": "Si", "host": "Sc", "guest": "Si", "share": 0.2, "nitrogen": 0}, "what": "one periodic stack of amorphous Sc₀.₈Si₀.₂O₁.₆ and Si(001), with two interfaces", "formula": "Sc36O88Si97", "method": "A stack is periodic, with two abrupt interfaces on Si(001), and has no native oxide, interlayer, hydrogen or fixed charge. The insulator has just enough extra anions to take the electrons of the faces' cut bonds. The insulator was melted and quenched between the faces by the learned potential PET-MAD, with every mass set to 25 u, under restraints that keep the channel whole, its back bonds free of anions, the anions apart and the film unpolarised. Then r²SCAN relaxed it for up to about eight steps at one k-point, with the channel's inner planes held, and lined up the two sides by the potentials at their atoms. The insulator's edges are medians over 6 cells of the glass alone, which PET-MAD quenched and r²SCAN relaxed. They are from PBE0 with 1/ε∞ of exact exchange, in one snapshot of PET-MAD's zero-point and 300 K vibrations. The channel's edges are HSE06's at r²SCAN's lattice, with the valence edge raised as spin–orbit coupling raises r²SCAN's. The code is our DFT code, but for the channel's lattice and spin–orbit shift and the glass's ε∞, which are VASP's.", "check_against_measurements": {"summary": "This method failed its check, against internal photoemission from one group on 12 channels and photoemission from seven groups on silicon. Between channels, a change in the insulator's conduction edge over the channel's valence edge was 0.68 eV off (root mean square), where 0.5 was allowed and predicting no change gives 0.70. A change of insulator was 0.69 eV off for electrons, against 0.64, and 0.87 for holes, against 0.92. Without silica, both were about twice as far off as predicting no change. Against internal photoemission, the conduction edges of insulators other than silica lay 0.5 eV too low on silicon, on average, and 0.5 eV too high on germanium. Barriers for holes were 0.7 eV too high on average, and Al₂O₃'s and HfO₂'s on silicon 0.9 to 2.3 eV too high. Nine of the alloy channels weren't compared, SiGe among them. The channel's gap, which the barrier for electrons subtracts, is unchecked, as are the density, the permittivity and the bonds.", "properties": {}}, "caveats": ["The potential feels no long-range field, and it sets where the ions near the interface end up, and so the interface's dipole. Melting eight pairs again in r²SCAN moved their mean barriers by up to 0.7 eV, and the standard errors leave that out.", "A stack has a gap if r²SCAN gives it over 0.3 eV at its one k-point. The others are averaged in, and the mean is unsound if they are the majority.", "By our own rule, a cell is partly crystallised if its cations' strongest Bragg peak is over half a perfect crystal's. Glassy ones have 0.15 to 0.4 of it, and some lie between.", "The hybrid's gaps of these glasses can miss those of real films by about 2 eV either way. Silica's is 9.9 eV against a measured 8.9 (Afanas'ev and Stesmans, 2000)."], "against_photoemission": "This very pair wasn't compared. In the check's Sc₂O₃ on Si, the insulator's conduction edge over the channel's valence edge is 0.33 eV below one group's measured value, and the barrier for holes is 0.51 eV above what follows from that group's gap of the insulator. This design may miss by another amount.", "this_stack": {"electron_barrier_ev": 1.908, "hole_barrier_ev": 3.462, "r2scan_gap_at_one_k_point_ev": 0.594}, "mean_of_all_stacks": {"electron_barrier_ev": 2.011, "hole_barrier_ev": 3.358, "percent_with_a_gap": 100.0}, "partly_crystallised": false, "strongest_bragg_peak_of_the_cations": 0.214, "mean_atom_of_the_channel_faces": {"bonds_to_insulator_anions": 1.938, "bonds_to_insulator_cations": 0.0, "bonds_along_the_face": 0.125, "share_with_under_four_bonds": 0.0}, "largest_force_left_ev_angstrom": 0.124, "quench_ps": 13.8, "structure_from_learned_potential": {"lattice_angstrom": [[10.88, 0.0, 0.0], [0.0, 10.88, 0.0], [0.0, 0.0, 32.024]], "sites_fractional": [["Si", 0.033, 0.0121, 0.4249], ["Si", 0.2231, 0.2409, 0.4259], ["Si", 0.0063, 0.5344, 0.4386], ["Si", 0.2453, 0.7148, 0.4267], ["Si", 0.5487, 0.0445, 0.4221], ["Si", 0.7173, 0.1933, 0.4189], ["Si", 0.5375, 0.5097, 0.4261], ["Si", 0.7315, 0.7361, 0.424], ["Si", 0.118, 0.3795, 0.3815], ["Si", 0.3778, 0.1325, 0.3856], ["Si", 0.1396, 0.8671, 0.3837], ["Si", 0.3869, 0.6143, 0.3833], ["Si", 0.637, 0.3678, 0.3822], ["Si", 0.8825, 0.1122, 0.3813], ["Si", 0.6226, 0.877, 0.3819], ["Si", 0.8793, 0.6227, 0.3826], ["Si", 0.9987, 0.2505, 0.3399], ["Si", 0.2567, 0.0016, 0.3414], ["Si", 0.0033, 0.7519, 0.3408], ["Si", 0.2519, 0.4976, 0.3404], ["Si", 0.4997, 0.2532, 0.3404], ["Si", 0.7518, 0.9955, 0.3388], ["Si", 0.4984, 0.7498, 0.3401], ["Si", 0.7545, 0.4993, 0.3398], ["Si", 0.125, 0.125, 0.2973], ["Si", 0.375, 0.375, 0.2973], ["Si", 0.125, 0.625, 0.2973], ["Si", 0.375, 0.875, 0.2973], ["Si", 0.625, 0.125, 0.2973], ["Si", 0.875, 0.375, 0.2973], ["Si", 0.625, 0.625, 0.2973], ["Si", 0.875, 0.875, 0.2973], ["Si", 0.0, 0.0, 0.2548], ["Si", 0.25, 0.25, 0.2548], ["Si", 0.0, 0.5, 0.2548], ["Si", 0.25, 0.75, 0.2548], ["Si", 0.5, 0.0, 0.2548], ["Si", 0.75, 0.25, 0.2548], ["Si", 0.5, 0.5, 0.2548], ["Si", 0.75, 0.75, 0.2548], ["Si", 0.125, 0.375, 0.2123], ["Si", 0.375, 0.125, 0.2123], ["Si", 0.125, 0.875, 0.2123], ["Si", 0.375, 0.625, 0.2123], ["Si", 0.625, 0.375, 0.2123], ["Si", 0.875, 0.125, 0.2123], ["Si", 0.625, 0.875, 0.2123], ["Si", 0.875, 0.625, 0.2123], ["Si", 0.0, 0.25, 0.1699], ["Si", 0.25, 0.0, 0.1699], ["Si", 0.0, 0.75, 0.1699], ["Si", 0.25, 0.5, 0.1699], ["Si", 0.5, 0.25, 0.1699], ["Si", 0.75, 0.0, 0.1699], ["Si", 0.5, 0.75, 0.1699], ["Si", 0.75, 0.5, 0.1699], ["Si", 0.125, 0.125, 0.1274], ["Si", 0.375, 0.375, 0.1274], ["Si", 0.125, 0.625, 0.1274], ["Si", 0.375, 0.875, 0.1274], ["Si", 0.625, 0.125, 0.1274], ["Si", 0.875, 0.375, 0.1274], ["Si", 0.625, 0.625, 0.1274], ["Si", 0.875, 0.875, 0.1274], ["Si", 0.9994, 0.0007, 0.0859], ["Si", 0.2456, 0.2536, 0.0844], ["Si", 0.9977, 0.5023, 0.081], ["Si", 0.2497, 0.7508, 0.0824], ["Si", 0.4978, 0.9987, 0.0821], ["Si", 0.7499, 0.2517, 0.0836], ["Si", 0.503, 0.4995, 0.0849], ["Si", 0.7463, 0.7525, 0.0823], ["Si", 0.1249, 0.3751, 0.0376], ["Si", 0.3665, 0.1261, 0.0418], ["Si", 0.1182, 0.8791, 0.0413], ["Si", 0.3835, 0.6246, 0.041], ["Si", 0.623, 0.3742, 0.0402], ["Si", 0.8783, 0.1255, 0.0427], ["Si", 0.6221, 0.876, 0.0359], ["Si", 0.8703, 0.6307, 0.037], ["Si", 0.0168, 0.2239, 0.9963], ["Si", 0.2232, 0.0213, 0.9984], ["Si", 0.971, 0.7879, 0.9958], ["Si", 0.2831, 0.4785, 0.9992], ["Si", 0.4764, 0.2642, 0.9992], ["Si", 0.7688, 0.9955, 0.9974], ["Si", 0.5197, 0.7242, 0.9918], ["Si", 0.7279, 0.5137, 0.9954], ["Sc", 0.2934, 0.461, 0.5918], ["Sc", 0.5674, 0.3452, 0.7431], ["O", 0.5398, 0.2352, 0.5311], ["O", 0.4784, 0.0466, 0.7495], ["O", 0.2498, 0.5531, 0.9578], ["O", 0.0405, 0.4307, 0.793], ["O", 0.7797, 0.2104, 0.5542], ["O", 0.1294, 0.2714, 0.8699], ["O", 0.1402, 0.6072, 0.4366], ["O", 0.733, 0.4255, 0.7157], ["O", 0.4519, 0.8096, 0.6774], ["O", 0.6583, 0.9548, 0.7961], ["O", 0.2561, 0.1648, 0.8091], ["O", 0.6612, 0.2133, 0.8885], ["O", 0.6199, 0.2199, 0.6884], ["O", 0.1673, 0.2365, 0.7151], ["O", 0.527, 0.2016, 0.9568], ["O", 0.1066, 0.0016, 0.6921], ["Sc", 0.4016, 0.9251, 0.9141], ["Si", 0.0258, 0.7605, 0.8174], ["Sc", 0.2956, 0.7148, 0.6508], ["O", 0.2293, 0.3342, 0.6331], ["Sc", 0.2925, 0.6946, 0.5271], ["O", 0.9641, 0.8608, 0.7858], ["Sc", 0.0882, 0.2709, 0.5967], ["O", 0.6429, 0.6165, 0.4407], ["O", 0.7584, 0.1988, 0.4687], ["O", 0.0194, 0.2792, 0.5381], ["O", 0.4266, 0.5699, 0.8638], ["O", 0.1089, 0.503, 0.5755], ["Sc", 0.6969, 0.5942, 0.7388], ["O", 0.1223, 0.7604, 0.6277], ["Sc", 0.0233, 0.1774, 0.6823], ["O", 0.1143, 0.7447, 0.5327], ["Si", 0.4118, 0.4486, 0.8324], ["Sc", 0.8715, 0.3067, 0.5056], ["Sc", 0.963, 0.7874, 0.4964], ["O", 0.6521, 0.2071, 0.781], ["O", 0.2476, 0.7638, 0.7128], ["Sc", 0.3581, 0.5977, 0.7395], ["O", 0.7951, 0.1251, 0.649], ["O", 0.0046, 0.4783, 0.9208], ["O", 0.8708, 0.7105, 0.5471], ["Sc", 0.7637, 0.6127, 0.8379], ["O", 0.7151, 0.7177, 0.7865], ["O", 0.7636, 0.463, 0.7985], ["O", 0.3405, 0.5472, 0.666], ["Sc", 0.097, 0.8688, 0.7344], ["O", 0.1092, 0.6738, 0.7831], ["O", 0.9621, 0.3157, 0.64], ["Sc", 0.8038, 0.8611, 0.7488], ["O", 0.6675, 0.4986, 0.8776], ["O", 0.8769, 0.8889, 0.6087], ["O", 0.9381, 0.5528, 0.7359], ["O", 0.7183, 0.9748, 0.5538], ["Sc", 0.8523, 0.0715, 0.5919], ["O", 0.7752, 0.7866, 0.4691], ["Sc", 0.65, 0.1027, 0.5149], ["O", 0.9352, 0.6753, 0.8434], ["O", 0.2895, 0.5225, 0.5181], ["Sc", 0.687, 0.3396, 0.8464], ["O", 0.5281, 0.5351, 0.7344], ["Sc", 0.2564, 0.9728, 0.8294], ["Si", 0.6835, 0.0891, 0.6804], ["Sc", 0.285, 0.6756, 0.8348], ["O", 0.2595, 0.3128, 0.5536], ["O", 0.6262, 0.6713, 0.5485], ["O", 0.6213, 0.6113, 0.9742], ["Sc", 0.7473, 0.6158, 0.5064], ["O", 0.7197, 0.0309, 0.727], ["O", 0.7302, 0.0742, 0.9563], ["Sc", 0.5606, 0.6184, 0.9052], ["O", 0.2901, 0.9559, 0.96], ["O", 0.1652, 0.5785, 0.8657], ["O", 0.4796, 0.4434, 0.57], ["O", 0.3548, 0.3342, 0.8588], ["Sc", 0.8772, 0.3822, 0.7566], ["O", 0.3244, 0.5197, 0.7977], ["Sc", 0.2612, 0.3806, 0.6907], ["O", 0.7567, 0.4407, 0.5214], ["Si", 0.599, 0.8227, 0.6685], ["O", 0.4951, 0.4432, 0.4675], ["O", 0.4717, 0.7603, 0.9445], ["O", 0.9326, 0.6181, 0.4732], ["Si", 0.8927, 0.381, 0.9267], ["O", 0.1258, 0.1273, 0.4348], ["O", 0.2644, 0.3041, 0.4692], ["Sc", 0.1175, 0.616, 0.9251], ["O", 0.6911, 0.4333, 0.6193], ["Sc", 0.7855, 0.3299, 0.6635], ["O", 0.1425, 0.8265, 0.8403], ["O", 0.8947, 0.2439, 0.7178], ["Sc", 0.0488, 0.4243, 0.8576], ["O", 0.9441, 0.2665, 0.9541], ["O", 0.0316, 0.7478, 0.9526], ["O", 0.6403, 0.7342, 0.8669], ["Sc", 0.3848, 0.8766, 0.7349], ["O", 0.2976, 0.0844, 0.8788], ["O", 0.3938, 0.3058, 0.7283], ["Sc", 0.1445, 0.3987, 0.514], ["O", 0.6324, 0.7454, 0.6271], ["O", 0.5523, 0.0064, 0.9076], ["O", 0.365, 0.6663, 0.5901], ["Sc", 0.737, 0.8113, 0.5775], ["Sc", 0.6536, 0.3509, 0.5659], ["O", 0.9894, 0.9448, 0.4668], ["O", 0.9322, 0.8469, 0.7038], ["Sc", 0.5474, 0.5941, 0.5974], ["Sc", 0.2966, 0.1597, 0.7495], ["O", 0.3075, 0.7632, 0.4689], ["Si", 0.0693, 0.5418, 0.7596], ["O", 0.783, 0.4448, 0.954], ["O", 0.8648, 0.8879, 0.9827], ["O", 0.8704, 0.3552, 0.8767], ["Si", 0.2607, 0.2177, 0.8577], ["O", 0.6173, 0.9698, 0.6589], ["O", 0.3808, 0.372, 0.9839], ["O", 0.6786, 0.77, 0.7076], ["O", 0.4254, 0.7495, 0.7762], ["O", 0.1831, 0.5117, 0.7288], ["Sc", 0.0184, 0.9063, 0.6469], ["Sc", 0.0351, 0.6656, 0.5813], ["Si", 0.6207, 0.0695, 0.7666], ["O", 0.2453, 0.9642, 0.7647], ["O", 0.004, 0.4039, 0.4649], ["O", 0.5304, 0.3933, 0.8095], ["O", 0.3851, 0.8484, 0.852], ["O", 0.5465, 0.0197, 0.4715], ["Sc", 0.4081, 0.3542, 0.514], ["Sc", 0.5631, 0.813, 0.8195], ["O", 0.0301, 0.0898, 0.6148], ["Si", 0.6203, 0.1258, 0.9259], ["O", 0.1206, 0.1227, 0.9817]]}, "structure_after_r2scan": {"lattice_angstrom": [[10.88, 0.0, 0.0], [0.0, 10.88, 0.0], [0.0, 0.0, 32.024]], "sites_fractional": [["Si", 0.0279, 0.0126, 0.4266], ["Si", 0.2215, 0.2339, 0.4275], ["Si", 0.9897, 0.5458, 0.4425], ["Si", 0.2347, 0.7138, 0.4274], ["Si", 0.5456, 0.0455, 0.4224], ["Si", 0.7113, 0.1946, 0.4191], ["Si", 0.5324, 0.5111, 0.4279], ["Si", 0.7267, 0.7361, 0.4248], ["Si", 0.1341, 0.3614, 0.3767], ["Si", 0.3746, 0.1301, 0.3847], ["Si", 0.133, 0.8674, 0.3853], ["Si", 0.3833, 0.6168, 0.3856], ["Si", 0.6315, 0.3692, 0.384], ["Si", 0.8785, 0.1123, 0.3832], ["Si", 0.6195, 0.877, 0.3821], ["Si", 0.8763, 0.6223, 0.3834], ["Si", 0.9929, 0.246, 0.3399], ["Si", 0.2522, 0.9985, 0.3416], ["Si", 0.0016, 0.7512, 0.3413], ["Si", 0.2544, 0.5018, 0.3405], ["Si", 0.4983, 0.2533, 0.3406], ["Si", 0.7512, 0.995, 0.3393], ["Si", 0.4963, 0.748, 0.3405], ["Si", 0.7515, 0.497, 0.3406], ["Si", 0.125, 0.125, 0.2973], ["Si", 0.375, 0.375, 0.2973], ["Si", 0.125, 0.625, 0.2973], ["Si", 0.375, 0.875, 0.2973], ["Si", 0.625, 0.125, 0.2973], ["Si", 0.875, 0.375, 0.2973], ["Si", 0.625, 0.625, 0.2973], ["Si", 0.875, 0.875, 0.2973], ["Si", 0.0, 0.0, 0.2548], ["Si", 0.25, 0.25, 0.2548], ["Si", 0.0, 0.5, 0.2548], ["Si", 0.25, 0.75, 0.2548], ["Si", 0.5, 0.0, 0.2548], ["Si", 0.75, 0.25, 0.2548], ["Si", 0.5, 0.5, 0.2548], ["Si", 0.75, 0.75, 0.2548], ["Si", 0.125, 0.375, 0.2123], ["Si", 0.375, 0.125, 0.2123], ["Si", 0.125, 0.875, 0.2123], ["Si", 0.375, 0.625, 0.2123], ["Si", 0.625, 0.375, 0.2123], ["Si", 0.875, 0.125, 0.2123], ["Si", 0.625, 0.875, 0.2123], ["Si", 0.875, 0.625, 0.2123], ["Si", 0.0, 0.25, 0.1699], ["Si", 0.25, 0.0, 0.1699], ["Si", 0.0, 0.75, 0.1699], ["Si", 0.25, 0.5, 0.1699], ["Si", 0.5, 0.25, 0.1699], ["Si", 0.75, 0.0, 0.1699], ["Si", 0.5, 0.75, 0.1699], ["Si", 0.75, 0.5, 0.1699], ["Si", 0.125, 0.125, 0.1274], ["Si", 0.375, 0.375, 0.1274], ["Si", 0.125, 0.625, 0.1274], ["Si", 0.375, 0.875, 0.1274], ["Si", 0.625, 0.125, 0.1274], ["Si", 0.875, 0.375, 0.1274], ["Si", 0.625, 0.625, 0.1274], ["Si", 0.875, 0.875, 0.1274], ["Si", 0.998, 0.0022, 0.0869], ["Si", 0.2449, 0.2547, 0.0853], ["Si", 0.9964, 0.5038, 0.0822], ["Si", 0.2487, 0.7522, 0.0839], ["Si", 0.4972, 0.9999, 0.0834], ["Si", 0.7489, 0.2533, 0.0849], ["Si", 0.5006, 0.5022, 0.0859], ["Si", 0.7449, 0.7541, 0.0833], ["Si", 0.1244, 0.379, 0.0395], ["Si", 0.3667, 0.1268, 0.0438], ["Si", 0.1191, 0.8805, 0.0436], ["Si", 0.3807, 0.6284, 0.0426], ["Si", 0.6225, 0.3776, 0.0425], ["Si", 0.8759, 0.1277, 0.0445], ["Si", 0.621, 0.879, 0.0375], ["Si", 0.8695, 0.6326, 0.0389], ["Si", 0.0161, 0.2277, 0.0004], ["Si", 0.2212, 0.0245, 0.0016], ["Si", 0.9728, 0.7889, 0.9997], ["Si", 0.2833, 0.4806, 0.0016], ["Si", 0.477, 0.2665, 0.0033], ["Si", 0.7698, 0.9956, 1.0], ["Si", 0.5159, 0.7296, 0.9948], ["Si", 0.7226, 0.5206, 0.999], ["Sc", 0.2758, 0.4697, 0.5896], ["Sc", 0.546, 0.3605, 0.7466], ["O", 0.5255, 0.2417, 0.534], ["O", 0.451, 0.0562, 0.7489], ["O", 0.2528, 0.5534, 0.9594], ["O", 0.0243, 0.4437, 0.7949], ["O", 0.7645, 0.2225, 0.5551], ["O", 0.1205, 0.2884, 0.8715], ["O", 0.1293, 0.6049, 0.438], ["O", 0.7128, 0.4426, 0.7196], ["O", 0.4193, 0.8312, 0.6768], ["O", 0.6308, 0.9627, 0.7951], ["O", 0.2431, 0.1771, 0.8111], ["O", 0.657, 0.2145, 0.8924], ["O", 0.5934, 0.2387, 0.6915], ["O", 0.1478, 0.2475, 0.7152], ["O", 0.5297, 0.2022, 0.9618], ["O", 0.0721, 0.0138, 0.6957], ["Sc", 0.3915, 0.9308, 0.9158], ["Si", 0.0046, 0.7727, 0.8199], ["Sc", 0.2699, 0.7245, 0.6523], ["O", 0.2079, 0.3531, 0.6339], ["Sc", 0.2763, 0.7019, 0.5284], ["O", 0.9387, 0.8714, 0.7886], ["Sc", 0.0604, 0.3029, 0.5983], ["O", 0.6385, 0.6181, 0.443], ["O", 0.7455, 0.2041, 0.4697], ["O", 0.0026, 0.293, 0.5383], ["O", 0.4103, 0.5843, 0.8656], ["O", 0.085, 0.5041, 0.5789], ["Sc", 0.6701, 0.6176, 0.7333], ["O", 0.0943, 0.7671, 0.6304], ["Sc", 0.0004, 0.19, 0.6833], ["O", 0.1009, 0.7523, 0.5361], ["Si", 0.3992, 0.4632, 0.834], ["Sc", 0.8548, 0.3167, 0.5054], ["Sc", 0.9506, 0.7968, 0.4991], ["O", 0.6182, 0.2148, 0.7828], ["O", 0.2189, 0.7771, 0.7142], ["Sc", 0.3352, 0.6082, 0.7403], ["O", 0.7639, 0.1481, 0.6493], ["O", 0.0005, 0.4858, 0.9251], ["O", 0.8554, 0.7254, 0.5508], ["Sc", 0.7453, 0.6193, 0.838], ["O", 0.6945, 0.7215, 0.7851], ["O", 0.7644, 0.4552, 0.808], ["O", 0.324, 0.5647, 0.6736], ["Sc", 0.0704, 0.8794, 0.7372], ["O", 0.0901, 0.6865, 0.7859], ["O", 0.9352, 0.3365, 0.6426], ["Sc", 0.7778, 0.8744, 0.7504], ["O", 0.6568, 0.5108, 0.8822], ["O", 0.8445, 0.9055, 0.6151], ["O", 0.917, 0.5686, 0.7394], ["O", 0.7041, 0.9854, 0.5546], ["Sc", 0.8308, 0.0851, 0.5942], ["O", 0.7698, 0.7891, 0.47], ["Sc", 0.6369, 0.1115, 0.5154], ["O", 0.9151, 0.6851, 0.8456], ["O", 0.2675, 0.5283, 0.5208], ["Sc", 0.6773, 0.3498, 0.8528], ["O", 0.5081, 0.5508, 0.7373], ["Sc", 0.2363, 0.9859, 0.832], ["Si", 0.6546, 0.1084, 0.6811], ["Sc", 0.2662, 0.6878, 0.8353], ["O", 0.2443, 0.3197, 0.5537], ["O", 0.6126, 0.6789, 0.5511], ["O", 0.6169, 0.6178, 0.9777], ["Sc", 0.7336, 0.6257, 0.5085], ["O", 0.6942, 0.0465, 0.727], ["O", 0.7296, 0.0711, 0.9585], ["Sc", 0.5457, 0.63, 0.907], ["O", 0.2834, 0.9589, 0.9623], ["O", 0.1504, 0.5893, 0.8673], ["O", 0.4638, 0.4517, 0.5701], ["O", 0.3494, 0.3443, 0.8602], ["Sc", 0.8584, 0.3969, 0.7589], ["O", 0.308, 0.53, 0.7997], ["Sc", 0.2404, 0.3937, 0.692], ["O", 0.7425, 0.4505, 0.5235], ["Si", 0.566, 0.8456, 0.6679], ["O", 0.4878, 0.451, 0.4705], ["O", 0.465, 0.7668, 0.9479], ["O", 0.9259, 0.6197, 0.481], ["Si", 0.8898, 0.3877, 0.9316], ["O", 0.1224, 0.126, 0.4385], ["O", 0.2579, 0.3051, 0.4699], ["Sc", 0.1185, 0.6191, 0.9281], ["O", 0.664, 0.4522, 0.6215], ["Sc", 0.7623, 0.3463, 0.6663], ["O", 0.1214, 0.8392, 0.8429], ["O", 0.8721, 0.2582, 0.7194], ["Sc", 0.0311, 0.4374, 0.8594], ["O", 0.9427, 0.2736, 0.9587], ["O", 0.0379, 0.7501, 0.957], ["O", 0.6203, 0.7424, 0.8662], ["Sc", 0.355, 0.8885, 0.7358], ["O", 0.2845, 0.0974, 0.8808], ["O", 0.371, 0.3231, 0.7325], ["Sc", 0.133, 0.3975, 0.511], ["O", 0.6021, 0.7631, 0.628], ["O", 0.5439, 0.0091, 0.9118], ["O", 0.3418, 0.6669, 0.5928], ["Sc", 0.7169, 0.8238, 0.5796], ["Sc", 0.6379, 0.3605, 0.567], ["O", 0.9815, 0.9514, 0.4695], ["O", 0.9057, 0.8522, 0.7066], ["Sc", 0.532, 0.6002, 0.5993], ["Sc", 0.2756, 0.1731, 0.7508], ["O", 0.2927, 0.7633, 0.4705], ["Si", 0.0494, 0.5554, 0.7619], ["O", 0.7792, 0.45, 0.9585], ["O", 0.8669, 0.8886, 0.9863], ["O", 0.8615, 0.362, 0.8825], ["Si", 0.2508, 0.2315, 0.8594], ["O", 0.5854, 0.9924, 0.6588], ["O", 0.381, 0.373, 0.988], ["O", 0.6436, 0.7951, 0.708], ["O", 0.3988, 0.7613, 0.7773], ["O", 0.1609, 0.5231, 0.731], ["Sc", 0.9917, 0.9149, 0.6499], ["Sc", 0.0169, 0.67, 0.5828], ["Si", 0.5926, 0.0795, 0.7661], ["O", 0.2192, 0.9759, 0.7674], ["O", 0.9908, 0.4063, 0.4619], ["O", 0.5239, 0.4174, 0.8127], ["O", 0.367, 0.86, 0.8533], ["O", 0.5367, 0.0255, 0.4721], ["Sc", 0.3966, 0.3591, 0.515], ["Sc", 0.54, 0.8189, 0.8191], ["O", 0.0024, 0.107, 0.6189], ["Si", 0.6177, 0.1258, 0.9295], ["O", 0.119, 0.1267, 0.9859]]}, "definitions": "The barrier for holes is the channel's valence edge less the insulator's, and that for electrons is the insulator's conduction edge less the channel's. By our own rule, the glass's valence edge passes over one filled level for every 20 anions, which in oxides usually puts it 0.2 to 0.7 eV under the highest, and with nitrogen can put it further. Its conduction edge passes over up to as many empty levels that are spread over fewer than ten atoms.", "run_times": ["r²SCAN and HSE06 on the channel's crystal in our DFT code (8 atoms): 26 s on 16 vCPUs (Intel Xeon).", "melt, quench and vibrations of the glass with PET-MAD, 6 runs (104 atoms): 2,207 to 3,698 s each on 4 vCPUs (AMD EPYC).", "r²SCAN relaxation of the glass in our DFT code, 6 runs (104 atoms): 106 to 353 s each on 16 vCPUs (AMD EPYC, Intel Xeon).", "levels of the glass in our DFT code, once with HSE06 and twice with dielectric-dependent PBE0, 6 runs (104 atoms): 241 to 476 s each on 16 vCPUs (AMD EPYC, Intel Xeon).", "melt and quench of the insulator on the channel with PET-MAD, 10 runs (221 atoms): 1,011 to 1,446 s each on 16 vCPUs (AMD EPYC).", "r²SCAN relaxation of the stack in our DFT code, 10 runs (221 atoms): 116 to 209 s each on 16 vCPUs (Intel Xeon)."]}